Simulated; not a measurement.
{"defect": "N in place of O", "place": "1.3 Å from the electrode's outer plane at interface 1", "stack": "monoclinic HfO₂(010) between Pt(111) electrodes", "series": ["N in place of O, in a stack of monoclinic HfO₂(010) between Pt(111) electrodes, by its depth", "Impurities in place of O at interface 1, in a stack of monoclinic HfO₂(010) between Pt(111) electrodes, by the element", "N in place of O at the interface, for monoclinic HfO₂ between electrodes, by the electrode"], "model": "The clean cell has 248 atoms and an area of 107 Å², with sides of 11.0 and 10.2 Å. It repeats the electrode and the oxide with no vacuum, so it's a shorted capacitor with two interfaces, whose outer planes of metal are 21.2 Å apart. The electrode is 5 atomic planes of fcc Pt(111). It's strained by +2.0% and −2.7% in the plane, to fit the oxide, which has r²SCAN's lattice. The oxide has its exact formula, with no further oxygen for the electrode. From interface 1 to 2, its planes of 8 cations have 8, 16, 16, 16, 16, 16, 16 and 8 O atoms before, between and after them. The learned potential PET-MAD annealed its faces from 2200 K, with springs that kept the electrode whole and the layers from mixing. r²SCAN took the lowest of 3 such stacks, tried 28 local disturbances on it (none of the last round lowered it by over 0.06 eV), and relaxed its atoms and period. It is one model, and a real interface has many structures.", "method": "Plane-wave PAW DFT, with waves that fade out about a cutoff of 510 eV and end at 561, a shifted 2×2×1 k-mesh and 0.2 eV of Gaussian smearing, extrapolated to none. The meta-GGA r²SCAN relaxed all the atoms. The screened hybrid HSE06, the meta-GGA LAK and the GGA PBEsol are single points on its structures. Each functional's last run had a search for lower electronic states, and a free spin unless a note says otherwise. A hybrid gives the oxide the widest gap of these, and is the least suited to the metal. The learned potential PET-MAD relaxed 11 starts at this site. r²SCAN relaxed 3 of the resulting forms. Before r²SCAN's lowest form was chosen, another learned potential relaxed 64 distortions of the best so far, and r²SCAN relaxed 3 of the new forms that it gave. The lattice is the clean stack's. Every formation energy includes r²SCAN's step to a 4×4×1 mesh, which is +0.04 eV. The oxide's band edges are its bulk's in the same functional, lined up by the potential at its inner atoms. The cell is neutral, so any charge on the defect comes from the electrodes, whose Fermi level sets it. Every value is for this cell's 9.4 × 10¹³ defects per cm², with no correction to a lone defect. Inside the oxide that density favours smaller charges, lowers a positive defect's levels and raises a negative one's. No value has vibrations or temperature.", "known_errors": "Against 10 measured barriers for electrons, in stacks with stoichiometric interfaces, HSE06 was 1.34 eV off on average (42% of their size), mostly too low. That failed our check, as it did no better between like cases than predicting no change. Against 8 measured barriers for electrons, in stacks with oxidised interfaces, HSE06 was 0.80 eV off on average (25% of their size), mostly too low. That failed our check, as it did no better between like cases than predicting no change. A defect's shift of the barrier had the measured sign in 9 of 9 cases in HSE06, as a median over sites, though 7 of those medians were under 0.1 eV. No formation energy or size of a shift was checked. Where this model's barriers differ from a real gate's, a defect inside the oxide can take another charge there, and its energy differs by about its charge times that. In r²SCAN, doubling the cell's area (at one k-point) lowered the formation energies of charged defects inside the oxide by 0.07 to 0.21 eV in HfO₂ (four cases, averaging 3.5% of their mean size) and by 0.4 to 0.5 eV in SiO₂ (three, 23%). It moved two in amorphous Al₂O₃ by −0.1 and +0.7 eV, the second of which had rebuilt the small cell's glass, and two at an interface by up to 0.06 eV. A harder search, from other random starts, agreed within 0.02 eV in 22 of 23 sampled cases, and lowered one O vacancy in a glass by 1.4 eV (23%). Both used only PET-MAD. Further starts from another learned potential lowered 5 of 50 cases by over 0.1 eV, by a median of 0.4 eV (19%) and up to 4.8, and the method says whether this case had those. No search annealed, so a lower form can still be missed, above all in a glass.", "notes": ["The barrier's shift is this form's, and not the defect's in general. In r²SCAN another form, in which no atom has left its site, is 0.58 eV higher, and at this cell's density shifts it by +0.15 eV instead of −0.23.", "With a free spin HSE06 makes a false magnet of this electrode (0.34 μB on its average atom), so its values here have no spin.", "With a free spin LAK makes a false magnet of this electrode (0.29 μB on its average atom), so its values here have no spin."], "conventions": "A formation energy exchanges atoms with N₂ molecules and O₂ molecules. Edges and peaks count from the Fermi level, and the near atoms' places from the defect, with z rising through the oxide from interface 1 to 2. The barrier runs from the Fermi level to the oxide's conduction edge. The bands' shift fades towards a far electrode because the two are shorted. The barrier's shift follows that of the bands back to the nearer interface, and a positive one raises the electrode's effective work function. A peak is one in the density of Kohn–Sham states on the oxide's atoms near the defect, between −5 and +2.8 eV, and isn't a charge transition level. An orbital of both spins that lay wholly on those atoms would count as two states.", "the_site_in_the_clean_stack_in_r²SCAN": [{"atom": "O85", "bonds_angstrom": ["Hf 2.05", "Pt 2.14", "Hf 2.18"], "bader_charge": -1.18}], "electron_barrier_of_the_clean_interface_eV": {"HSE06": 2.74, "LAK": 2.38, "r²SCAN": 2.26, "PBEsol": 1.93}, "agreement_of_the_functionals": {"formation_energy": "the same sign in all, with a spread of 0.38 eV, or 13% of its mean size", "shift_of_the_barrier": "the same sign in all, with a spread of 0.03 eV, or 13% of its mean size"}, "relaxed_structure": {"r²SCAN": {"bonds_angstrom": {"N249": {"Pt73": 2.0, "Pt74": 2.04, "Pt70": 2.06, "Hf92": 2.28, "Hf94": 2.8}}, "largest_move_of_a_host_atom_angstrom": {"within 5 Å": 0.33, "beyond": 0.12}, "near_atoms_angstrom": {"N249": [0.0, 0.0, 0.0], "Pt73": [0.0, -1.77, -0.93], "Pt74": [1.59, 0.76, -1.04], "Pt70": [-1.31, 0.7, -1.43], "Hf92": [-1.63, 0.92, 1.3], "O82": [-0.1, 2.59, 0.89], "Hf94": [1.67, 1.52, 1.66], "O103": [-0.11, 1.01, 2.86], "Pt71": [0.13, 3.05, -1.31], "O100": [-2.29, -0.73, 2.31], "Pt77": [2.7, -1.7, -1.2], "Pt69": [-2.74, -1.69, -1.53], "O107": [2.2, -0.09, 2.86], "O109": [-0.1, -1.89, 3.15], "Hf93": [0.14, -3.26, 1.73], "O88": [-3.6, 0.67, 0.7], "Pt59": [1.33, -0.9, -3.61]}}}, "other_minima_without_the_electronic_search": {"r²SCAN": [{"eV_higher": 0.44, "bonded_to": "three Hf and one Pt"}, {"eV_higher": 0.58, "bonded_to": "two Hf and one Pt"}]}, "electrons": {"HSE06": {"oxide_edges_nearest_the_defect_in_the_clean_stack_eV": {"valence": -2.94, "conduction": 2.74}, "those_edges_as_the_layer_of_defects_shifts_them_eV": {"valence": -3.12, "conduction": 2.56}, "peaks_that_it_adds_in_that_gap": "none found", "bader_electrons_gained_by_the_electrode": -0.01, "bader_charges": {"N249": -1.0, "Pt73": 0.05, "Pt74": -0.07, "Pt70": -0.01, "Hf92": 2.64, "Hf94": 2.66}, "their_changes_from_the_clean_stack": {"Pt73": -0.1, "Pt74": 0.25, "Pt70": 0.28, "Hf92": -0.03, "Hf94": 0.02}, "shift_of_the_oxide's_bands_eV_by_distance_from_that_interface": {"4 Å": -0.18, "8 Å": -0.17, "11 Å": -0.14, "14 Å": -0.09, "17 Å": -0.05}}, "LAK": {"oxide_edges_nearest_the_defect_in_the_clean_stack_eV": {"valence": -2.42, "conduction": 2.38}, "those_edges_as_the_layer_of_defects_shifts_them_eV": {"valence": -2.59, "conduction": 2.21}, "peaks_that_it_adds_in_that_gap": "none found", "bader_electrons_gained_by_the_electrode": -0.05, "bader_charges": {"N249": -1.06, "Pt73": 0.07, "Pt74": -0.06, "Pt70": -0.01, "Hf92": 2.65, "Hf94": 2.66}, "their_changes_from_the_clean_stack": {"Pt73": -0.09, "Pt74": 0.25, "Pt70": 0.28, "Hf92": -0.02, "Hf94": 0.02}, "shift_of_the_oxide's_bands_eV_by_distance_from_that_interface": {"4 Å": -0.17, "8 Å": -0.17, "11 Å": -0.13, "14 Å": -0.09, "17 Å": -0.05}}, "r²SCAN": {"oxide_edges_nearest_the_defect_in_the_clean_stack_eV": {"valence": -2.32, "conduction": 2.26}, "those_edges_as_the_layer_of_defects_shifts_them_eV": {"valence": -2.49, "conduction": 2.09}, "peaks_that_it_adds_in_that_gap": "none found", "bader_electrons_gained_by_the_electrode": -0.03, "bader_charges": {"N249": -1.01, "Pt73": 0.04, "Pt74": -0.07, "Pt70": -0.01, "Hf92": 2.6, "Hf94": 2.61}, "their_changes_from_the_clean_stack": {"Pt73": -0.1, "Pt74": 0.24, "Pt70": 0.27, "Hf92": -0.02, "Hf94": 0.02}, "spin_on_the_near_atoms_muB": 0.0, "shift_of_the_oxide's_bands_eV_by_distance_from_that_interface": {"4 Å": -0.17, "8 Å": -0.16, "11 Å": -0.13, "14 Å": -0.08, "17 Å": -0.05}}, "PBEsol": {"oxide_edges_nearest_the_defect_in_the_clean_stack_eV": {"valence": -2.05, "conduction": 1.93}, "those_edges_as_the_layer_of_defects_shifts_them_eV": {"valence": -2.2, "conduction": 1.77}, "peaks_that_it_adds_in_that_gap": [{"eV": 0.49, "state": "empty", "states_on_the_near_atoms": 0.4, "mostly_on": ["N249"]}], "bader_electrons_gained_by_the_electrode": -0.04, "bader_charges": {"N249": -0.94, "Pt73": 0.03, "Pt74": -0.08, "Pt70": -0.02, "Hf92": 2.47, "Hf94": 2.49}, "their_changes_from_the_clean_stack": {"Pt73": -0.1, "Pt74": 0.23, "Pt70": 0.25, "Hf92": -0.02, "Hf94": 0.02}, "spin_on_the_near_atoms_muB": 0.0, "shift_of_the_oxide's_bands_eV_by_distance_from_that_interface": {"4 Å": -0.15, "8 Å": -0.14, "11 Å": -0.12, "14 Å": -0.08, "17 Å": -0.04}}}, "run_times": ["search of the defect's forms with the learned potential PET-MAD (248 atoms): 354 s on 16 vCPUs (AMD EPYC).", "relaxation with r²SCAN, 7 runs (248 atoms): 144 to 1,215 s each on 16 vCPUs (AMD EPYC, Intel Xeon).", "single point with r²SCAN, 4 runs (248 atoms): 320 to 1,316 s each on 32 vCPUs (AMD EPYC, Intel Xeon).", "relaxations with a learned potential, and not DFT (248 atoms): 9 s on one shared H100.", "single point with HSE06, 3 runs (248 atoms): 93 to 614 s each on one H200.", "single point with LAK (248 atoms): 2,996 s on 32 vCPUs (AMD EPYC).", "single point with LAK, 2 runs (248 atoms): 590 to 794 s each on 16 vCPUs (AMD EPYC, Intel Xeon).", "single point with PBEsol, 2 runs (248 atoms): 451 to 825 s each on 32 vCPUs (AMD EPYC)."]}